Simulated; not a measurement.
{"formula": "LaCu3Zn2", "space_group": "Cmcm", "property": "electric field gradients and quadrupole couplings", "method": {"name": "r²SCAN", "program": "dft", "known_error": "In our tests on 74 crystals, 83 quadrupole couplings of various elements lay typically 10% from the measured ones, and within 25% four times in five, though small ones can be far off."}, "notes": ["The gradients are for atoms at rest. Vzz is the tensor's principal value of largest size. A coupling is the size of eQVzz/h, for the isotope's tabulated quadrupole moment Q (Stone, IAEA, INDC(NDS)-0833, 2021). A site's number counts its element's sites in the structure's order."], "caution": "Some of these results are doubtful; see the notes after them.", "structure": {"cell": {"a": 9.732, "b": 8.201, "c": 5.062}, "sites": [["La", "4c", 0, 0.1908, 0.25], ["Cu", "4c", 0, 0.5688, 0.25], ["Cu", "8g", 0.1836, 0.7702, 0.25], ["Zn", "8e", 0.283, 0, 0]], "relaxed_in": "r²SCAN", "starting_structure": "a calculated one from the Alexandria database"}, "values": {"sites": {"La": {"Vzz_1e21_V_per_m2": 6.92, "asymmetry": 0.22, "isotope": "139La", "quadrupole_coupling_size_MHz": 34.5, "highest_NQR_line_MHz": 7.35}, "Cu1": {"Vzz_1e21_V_per_m2": -2.57, "asymmetry": 0.15, "Vzz_axis": "along a", "isotope": "63Cu", "quadrupole_coupling_size_MHz": 13.7, "highest_NQR_line_MHz": 6.85}, "Cu2": {"Vzz_1e21_V_per_m2": -2.96, "asymmetry": 0.74, "Vzz_axis": "at 26° to its shortest bond (to Cu)", "isotope": "63Cu", "quadrupole_coupling_size_MHz": 15.8, "highest_NQR_line_MHz": 8.56}, "Zn": {"Vzz_1e21_V_per_m2": 1.82, "asymmetry": 0.92, "isotope": "67Zn", "quadrupole_coupling_size_MHz": 5.37, "highest_NQR_line_MHz": 1.44}}}, "ground_state": {"method": "r²SCAN", "program": "dft", "energy_above_hull_meV_per_atom": 14, "magnetic_order": "none"}, "notes_on_the_results": {"notes": ["By Löwdin's projections, Cu1's d orbitals hold 9.78 electrons, and dxy + dx²−y² − (dxz + dyz)/2 − dz² is 0.00, with z along the axis of Vzz; Cu2's d orbitals hold 9.77 electrons, and dxy + dx²−y² − (dxz + dyz)/2 − dz² is +0.01, with z along the axis of Vzz. These counts move charge from anions to cations, so they compare only between sites with like neighbours, and to about 0.03 electron. A positive imbalance makes Vzz more positive, but uneven p orbitals, which aren't counted, often outweigh it.", "At La and Zn, a coarser mesh of k-points may change the gradient by up to a quarter, or by 0.04 × 10²¹ V/m² where it is small.", "Where the asymmetry is near 1, Vzz's sign and axis say little.", "The remaining notes are on the crystal's structure and ground state.", "Another structure of this formula, one built by analogy with a form of LaCu₃Al₂, in space group Cmmm, lies 14 meV per atom below the crystal."]}, "run_times": {"this_property": ["r²SCAN single point with electric field gradients, 2 runs (12 atoms): 13 s (448 k-points) and 36 s (896 k-points) on 16 vCPUs.", "r²SCAN single point (12 atoms, 448 k-points): 10 s on 16 vCPUs (AMD EPYC).", "Together these used 16 vCPU-minutes."]}}